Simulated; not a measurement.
{"formula": "Ce3Ni2B2N3", "space_group": "I4/mmm", "property": "magnetic moments under pressure", "method": {"name": "r²SCAN, from cells of slightly less and more volume with the shape and atoms relaxed, at 0 K", "program": "dft", "known_error": "In our tests of r²SCAN on three strongly magnetic metals, the net moment's fall with pressure was within 12% of the measured one in two of them, but three times too small in YFe₂, and in 29 crystals whose d ln m/d ln V was 1 or more, another meta-GGA found no magnetic order in half, and typically differed by a factor of two in the rest."}, "notes": ["The remaining notes are on the crystal's structure and ground state.", "r²SCAN leaves the 4f electron of trivalent Ce at the Fermi level, which can make an insulator a metal. A partly filled 4f shell has several states in r²SCAN, and a calculation can end in one that is up to 0.1 eV per atom above the lowest.", "r²SCAN can give a metal moments that are too large, or that the real one lacks, and can choose the wrong order."], "caution": "The crystal's structure or ground state is in some doubt; see the notes after the results.", "values": {"log_moment_slope_with_log_volume": 2.81, "hydrostatic_bulk_modulus_GPa": 157}, "structure": {"cell": {"a": 3.577, "c": 20.243}, "sites": [["Ce", "2a", 0, 0, 0], ["Ce", "4e", 0, 0, 0.3724], ["Ni", "4d", 0, 0.5, 0.25], ["B", "4e", 0, 0, 0.1923], ["N", "2b", 0, 0, 0.5], ["N", "4e", 0, 0, 0.1198]], "relaxed_in": "r²SCAN", "starting_structure": "a calculated one from the Materials Project"}, "ground_state": {"method": "r²SCAN", "program": "dft", "energy_above_hull_meV_per_atom": 0, "magnetic_order": "ferromagnetic", "kind_of_order_is_decided_in_this_method": false}, "notes_on_the_results": {"notes": ["With 2% less and more volume (steps of 0.02 in ln V), and the shape and atoms relaxed, in the same magnetic order, the pressure changes by +3.30 and −2.98 GPa, which is a bulk modulus of 157 GPa. Each 1% of volume changes a by 0.34% and c by 0.31%.", "The integral of the spin density's size, which is 0.22 μB per atom, changes by −7.01% when squeezed and by +4.22% when stretched, so d ln m/d ln V is 2.81. The net moment changes by −0.128 and +0.074 μB per formula unit.", "The remaining notes are on the crystal's structure and ground state.", "The magnetic order is undecided, since the lowest states are too close to rank with confidence."]}, "run_times": {"this_property": ["r²SCAN relaxation in a fixed cell, 5 runs (10 atoms, 675 k-points, spin-polarised): from 75 s (2 steps) to 2.3 min (5 steps) on 16 vCPUs (AMD EPYC), summing to 10 min."]}}